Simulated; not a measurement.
{"material": "amorphous Hf₀.₉Ta₀.₁O₁.₄₉N₀.₃₇ on GaN", "family": "amorphous insulators on GaN and silicon carbide", "design": {"channel": "GaN", "host": "Hf", "guest": "Ta", "share": 0.1, "nitrogen": 0.2}, "what": "one cell of amorphous Hf₀.₉Ta₀.₁O₁.₄₉N₀.₃₇", "formula": "Hf32Ta3N13O52", "method": "Quenched from the melt with the learned potential PET-MAD, which also gave the vibrations, and relaxed with its cell in r²SCAN (our DFT code). The gap with vibrations is from one snapshot, so its difference from the gap at rest is noisy. A gap is at Γ. It passes over one filled level for every 20 anions, and up to as many empty ones that are spread over fewer than ten atoms. The optical permittivity is from r²SCAN in VASP.", "check_against_measurements": {"summary": "Barriers for holes were compared with 18 photoemission values from three groups, mostly of simple oxides on GaN. A change of insulator within one group's values was 0.63 eV off, against 1.03 eV for predicting no change, but among the metal oxides alone it was hardly better than predicting no change. Barriers for electrons failed the same check (1.6 eV off, no better than no change), and oxynitrides, the interface's own dipole and the other properties are unchecked.", "properties": {"barrier for holes": {"bar": "missed, with an error in a change of 0.63 eV, where 0.5 was allowed and predicting no change gives 1.03", "least_change_taken_as_resolved": "0.65 eV"}}, "failed": {"barrier for electrons": "an error in a change of 1.63 eV, against a bar of 0.50 and 1.60 for predicting no change"}}, "known_limit": "Against 12 measured cases on GaN and SiC, ten of this method's conduction edges were within about 0.8 eV, as often high as low. MgO's was about 3 eV too low, and that of an oxide of Al and Ti 1.5 eV too high. So a change in the barrier for electrons between insulators was no better than predicting none.", "caveats": ["By our own rule, a cell is partly crystallised if its cations' strongest Bragg peak is over half a perfect crystal's. Glassy ones have 0.15 to 0.4 of it, and some lie between.", "The hybrid's gaps of these glasses can miss those of real films by about 2 eV either way. Silica's is 9.9 eV against a measured 8.9 (Afanas'ev and Stesmans, 2000), and MgO's barriers on GaN are 2.3 eV for holes and 0.1 for electrons, against a measured 1.2 and 2.8 (Supardan and colleagues, 2019)."], "quench_ps": 14.1, "partly_crystallised": false, "density_g_cm3": 9.179, "optical_permittivity_zz": 4.718, "gap_ev": {"r2scan": 3.392, "hse06": 4.271, "dielectric_dependent_pbe0": 4.713, "dielectric_dependent_pbe0_with_vibrations": 4.45}, "cations": {"Hf": {"anions_around": 6.219, "median_bond_angstrom": 2.112}, "Ta": {"anions_around": 5.667, "median_bond_angstrom": 2.015}}, "largest_force_left_ev_angstrom": 0.027, "structure_from_learned_potential": {"lattice_angstrom": [[10.926, 0.0, 0.0], [0.0, 10.926, 0.0], [0.0, 0.0, 10.926]], "sites_fractional": [["Ta", 0.2722, 0.3597, 0.155], ["O", 0.0042, 0.6044, 0.0844], ["O", 0.9941, 0.8273, 0.5634], ["Hf", 0.8904, 0.0277, 0.2069], ["Hf", 0.6498, 0.7508, 0.2393], ["O", 0.9645, 0.2282, 0.9891], ["Hf", 0.7686, 0.2326, 0.9397], ["Hf", 0.4024, 0.6514, 0.5438], ["O", 0.2933, 0.2712, 0.3166], ["O", 0.4365, 0.4544, 0.9368], ["Hf", 0.1749, 0.9151, 0.2144], ["N", 0.2173, 0.6755, 0.4867], ["O", 0.4262, 0.4796, 0.4473], ["Hf", 0.4349, 0.2852, 0.454], ["O", 0.3643, 0.9316, 0.195], ["O", 0.0886, 0.4456, 0.4074], ["N", 0.0457, 0.7521, 0.9055], ["Ta", 0.1253, 0.6109, 0.3609], ["O", 0.4721, 0.0924, 0.4487], ["O", 0.5853, 0.8769, 0.1038], ["Hf", 0.1797, 0.8737, 0.5386], ["Hf", 0.7002, 0.3606, 0.2421], ["O", 0.4267, 0.0443, 0.738], ["N", 0.8518, 0.9882, 0.4275], ["O", 0.8719, 0.4399, 0.6051], ["O", 0.6593, 0.3208, 0.796], ["N", 0.2343, 0.9694, 0.3861], ["O", 0.8614, 0.4082, 0.8988], ["Hf", 0.3841, 0.1275, 0.9273], ["O", 0.2493, 0.5447, 0.2497], ["Hf", 0.8779, 0.738, 0.0427], ["O", 0.6109, 0.9386, 0.3259], ["Hf", 0.8977, 0.8102, 0.3887], ["O", 0.6679, 0.3504, 0.0559], ["Hf", 0.6776, 0.0937, 0.396], ["Hf", 0.4694, 0.4255, 0.7647], ["Hf", 0.4115, 0.8186, 0.0474], ["Ta", 0.1044, 0.1593, 0.07], ["O", 0.0229, 0.2388, 0.4775], ["Hf", 0.1751, 0.1485, 0.4202], ["O", 0.8356, 0.6467, 0.7646], ["O", 0.2349, 0.7626, 0.1135], ["Hf", 0.4473, 0.5633, 0.2865], ["Hf", 0.0473, 0.4189, 0.5888], ["Hf", 0.9574, 0.292, 0.3114], ["Hf", 0.3866, 0.8598, 0.7597], ["O", 0.7391, 0.8576, 0.6558], ["O", 0.0853, 0.3093, 0.7249], ["O", 0.7936, 0.0732, 0.0496], ["N", 0.6423, 0.5399, 0.2857], ["O", 0.5413, 0.8496, 0.8755], ["O", 0.5143, 0.294, 0.621], ["O", 0.1978, 0.8485, 0.7291], ["N", 0.8395, 0.8357, 0.2001], ["N", 0.284, 0.2061, 0.0706], ["O", 0.7627, 0.0989, 0.7976], ["O", 0.3623, 0.2658, 0.803], ["Hf", 0.6653, 0.7397, 0.7726], ["Hf", 0.6669, 0.9681, 0.9698], ["O", 0.777, 0.8299, 0.9106], ["N", 0.8028, 0.1801, 0.2711], ["Hf", 0.8451, 0.9935, 0.6279], ["O", 0.0759, 0.573, 0.6856], ["N", 0.0933, 0.3212, 0.172], ["N", 0.5686, 0.1274, 0.9304], ["O", 0.5881, 0.2642, 0.3507], ["O", 0.5022, 0.7322, 0.6835], ["O", 0.3237, 0.9484, 0.9356], ["O", 0.6224, 0.5606, 0.8474], ["O", 0.1535, 0.0566, 0.5948], ["O", 0.4868, 0.659, 0.1174], ["O", 0.0741, 0.7843, 0.3048], ["O", 0.6959, 0.1066, 0.5798], ["O", 0.3322, 0.7178, 0.9001], ["O", 0.8742, 0.406, 0.1734], ["O", 0.9418, 0.6224, 0.4197], ["O", 0.3619, 0.5298, 0.6765], ["O", 0.9694, 0.9537, 0.7646], ["Hf", 0.9925, 0.4239, 0.0402], ["Hf", 0.4289, 0.9225, 0.3793], ["O", 0.3671, 0.8581, 0.5615], ["N", 0.0637, 0.1057, 0.254], ["O", 0.2714, 0.2598, 0.5469], ["N", 0.4712, 0.7305, 0.3679], ["Hf", 0.5874, 0.1537, 0.7243], ["O", 0.1694, 0.1158, 0.8778], ["Hf", 0.2129, 0.1924, 0.7093], ["Hf", 0.1817, 0.6483, 0.9842], ["Hf", 0.576, 0.5143, 0.0298], ["Hf", 0.9957, 0.7242, 0.7267], ["N", 0.0606, 0.9778, 0.0638], ["O", 0.8135, 0.3873, 0.392], ["O", 0.1864, 0.4637, 0.0097], ["O", 0.66, 0.5497, 0.6073], ["Hf", 0.7625, 0.5506, 0.4528], ["O", 0.7261, 0.6449, 0.0744], ["O", 0.4448, 0.4154, 0.1665], ["Hf", 0.7678, 0.4712, 0.7492], ["Hf", 0.1043, 0.9363, 0.8791], ["O", 0.7337, 0.7327, 0.408]]}, "structure_after_r2scan": {"lattice_angstrom": [[10.948, 0.016, 0.035], [0.016, 10.871, -0.156], [0.035, -0.156, 11.051]], "sites_fractional": [["Ta", 0.2754, 0.3646, 0.1594], ["O", 0.9972, 0.6083, 0.059], ["O", 0.9991, 0.8183, 0.5583], ["Hf", 0.8992, 0.0302, 0.1751], ["Hf", 0.6452, 0.7578, 0.2352], ["O", 0.9693, 0.2247, 0.9929], ["Hf", 0.7679, 0.2352, 0.9352], ["Hf", 0.4, 0.6582, 0.5438], ["O", 0.2942, 0.2903, 0.3153], ["O", 0.4363, 0.4501, 0.9408], ["Hf", 0.1669, 0.9081, 0.2128], ["N", 0.2122, 0.6742, 0.5002], ["O", 0.4305, 0.4887, 0.4477], ["Hf", 0.4371, 0.296, 0.4566], ["O", 0.3532, 0.9213, 0.1991], ["O", 0.075, 0.4454, 0.4144], ["N", 0.0473, 0.7518, 0.8771], ["Ta", 0.1215, 0.6075, 0.3724], ["O", 0.4017, 0.1083, 0.4299], ["O", 0.5734, 0.8829, 0.1113], ["Hf", 0.1767, 0.8762, 0.5507], ["Hf", 0.7105, 0.353, 0.2516], ["O", 0.4373, 0.0436, 0.7371], ["N", 0.855, 0.9905, 0.4491], ["O", 0.8553, 0.332, 0.6466], ["O", 0.6562, 0.3296, 0.8041], ["N", 0.2173, 0.9516, 0.3881], ["O", 0.8616, 0.4037, 0.9089], ["Hf", 0.3884, 0.1328, 0.9274], ["O", 0.2488, 0.5459, 0.2603], ["Hf", 0.8692, 0.7357, 0.0234], ["O", 0.5996, 0.9532, 0.3326], ["Hf", 0.9016, 0.8179, 0.381], ["O", 0.6733, 0.3464, 0.0674], ["Hf", 0.6987, 0.0879, 0.3979], ["Hf", 0.4775, 0.4319, 0.7696], ["Hf", 0.4036, 0.8127, 0.0458], ["Ta", 0.116, 0.1601, 0.0659], ["O", 0.0364, 0.2276, 0.4715], ["Hf", 0.2017, 0.1409, 0.4207], ["O", 0.8273, 0.642, 0.8302], ["O", 0.2258, 0.7588, 0.0991], ["Hf", 0.4482, 0.5665, 0.2873], ["Hf", 0.0127, 0.3835, 0.5858], ["Hf", 0.9732, 0.2878, 0.3104], ["Hf", 0.3967, 0.8656, 0.7593], ["O", 0.7803, 0.8205, 0.6685], ["O", 0.1033, 0.3322, 0.7274], ["O", 0.7913, 0.0782, 0.0379], ["N", 0.6446, 0.5366, 0.2875], ["O", 0.5432, 0.8413, 0.8814], ["O", 0.5235, 0.3017, 0.6171], ["O", 0.2149, 0.8704, 0.7344], ["N", 0.8397, 0.8484, 0.1905], ["N", 0.293, 0.2098, 0.0713], ["O", 0.765, 0.11, 0.7826], ["O", 0.3781, 0.2647, 0.7979], ["Hf", 0.6629, 0.7293, 0.7826], ["Hf", 0.6545, 0.9696, 0.98], ["O", 0.7747, 0.8484, 0.9094], ["N", 0.8177, 0.1771, 0.2708], ["Hf", 0.8332, 0.9929, 0.6372], ["O", 0.9635, 0.5535, 0.6599], ["N", 0.0989, 0.3202, 0.1681], ["N", 0.5738, 0.1309, 0.9272], ["O", 0.5979, 0.2545, 0.3636], ["O", 0.5155, 0.742, 0.6736], ["O", 0.3413, 0.9534, 0.9409], ["O", 0.6139, 0.5574, 0.8465], ["O", 0.1709, 0.0654, 0.5953], ["O", 0.4875, 0.6582, 0.1192], ["O", 0.0728, 0.77, 0.2948], ["O", 0.6643, 0.0743, 0.5793], ["O", 0.3322, 0.7165, 0.894], ["O", 0.8818, 0.4081, 0.1841], ["O", 0.9344, 0.6296, 0.4081], ["O", 0.3774, 0.5412, 0.6793], ["O", 0.9715, 0.9623, 0.755], ["Hf", 0.9924, 0.4222, 0.0444], ["Hf", 0.416, 0.9237, 0.3792], ["O", 0.368, 0.8586, 0.5581], ["N", 0.0776, 0.1025, 0.2473], ["O", 0.2762, 0.2759, 0.5503], ["N", 0.4739, 0.7353, 0.3646], ["Hf", 0.587, 0.1621, 0.7242], ["O", 0.1806, 0.1181, 0.8744], ["Hf", 0.2236, 0.2057, 0.708], ["Hf", 0.1767, 0.6471, 0.9665], ["Hf", 0.5766, 0.507, 0.0338], ["Hf", 0.9498, 0.7291, 0.7197], ["N", 0.0608, 0.9786, 0.0548], ["O", 0.8259, 0.3945, 0.4049], ["O", 0.1854, 0.4672, 0.0125], ["O", 0.7024, 0.5648, 0.6156], ["Hf", 0.7621, 0.5646, 0.441], ["O", 0.7185, 0.6519, 0.0739], ["O", 0.4491, 0.4198, 0.1645], ["Hf", 0.7878, 0.4659, 0.7506], ["Hf", 0.1011, 0.9382, 0.8684], ["O", 0.7348, 0.7469, 0.3965]]}, "run_times": ["r²SCAN and HSE06 on the channel's crystal in our DFT code (4 atoms): 11 s on 16 vCPUs (Intel Xeon).", "melt, quench and vibrations of the glass with PET-MAD, 6 runs (100 atoms): 793 to 1,960 s each on 4 vCPUs (AMD EPYC, Intel Xeon).", "r²SCAN relaxation of the glass in our DFT code, 6 runs (100 atoms): 188 to 767 s each on 16 vCPUs (AMD EPYC).", "levels of the glass in our DFT code, once with HSE06 and twice with dielectric-dependent PBE0, 6 runs (100 atoms): 461 to 611 s each on 16 vCPUs (AMD EPYC, Intel Xeon).", "melt and quench of the insulator on the channel with PET-MAD, 10 runs (285 atoms): 1,382 to 2,655 s each on 16 vCPUs (AMD EPYC).", "r²SCAN relaxation of the stack in our DFT code, 10 runs (375 atoms): 460 to 937 s each on 16 vCPUs (AMD EPYC, Intel Xeon)."]}